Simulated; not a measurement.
{"property": "migration barrier, by several methods", "host": "HfZrO4", "host_structure": "ordered ferroelectric", "defect": "interstitial In", "charge": 1, "unpaired_electrons": 0, "definition": "The highest point of the lowest path that was found on which the guest can travel without end in at least one direction, counted from the defect's lowest form (a form is a relaxed local minimum), at a fixed charge and spin. As for diffusion in equilibrium, the path needn't pass through that form, though a guest that starts there has to get out of it first. The guest may take a host atom's site while that atom stays beside it (within 3.3 Å for the lowest form, unless the path has a lower one, and about 4.7 Å on the way, or 0.3 Å more in the larger cell). It leaves out the energy to form the defect, and any trapping at others. That path is r²SCAN's, for travel along [1 0 0]. A rough first look in r²SCAN tried the charges +3 and +1. This one was taken as the lowest of those over part of the gap. It needn't be the stable one at a given Fermi level.", "in_every_method": "The structures are r²SCAN's, in fixed supercells on the host's r²SCAN lattice, and the other methods' values are at those. A method shares the doubts of those that it builds on. There is no zero-point, thermal or spin–orbit term, and the two functionals have no added dispersion term. The values are for supercells with no spin polarisation, and a state with opposite moments on two parts of the defect can be lower. A charged cell has a uniform background, and no correction, which would nearly cancel in a barrier.", "check_against_measurements": "The only measured barriers of interstitials in oxides were of H, Li and He in TiO₂, SnO₂ and In₂O₃. The methods agreed far better with each other than with those. The search can miss a lower form or path, which no later method would mend, and a measured barrier can include trapping or be along a harder direction.", "methods": [{"method": "r²SCAN", "program": "dft", "how": "Plane-wave PAW DFT, on the host's r²SCAN lattice, with the supercell fixed and all atoms free. Forms were relaxed from many starts and joined by climbing-image elastic bands, in r²SCAN at 420 eV, in 96 sites with one mean-value k-point. The search then went on from its low forms and hops in 240 sites with the Γ point. In all it took 176 relaxations and 128 bands in r²SCAN. r²SCAN's barrier is from single points on the deciding structures, at 520 eV with one mean-value k-point. Those runs were made earlier, and aren't among the times below.", "known_error": "It missed 5 measured barriers in oxides by 0.42 eV on average (at worst 1.16 too low).", "barrier_eV": 1.41}, {"method": "HSE06", "program": "dft", "how": "r²SCAN's value, plus the change from r²SCAN to HSE06 in self-consistent single points, in 96 sites at 520 eV with one mean-value k-point.", "known_error": "It missed 5 measured barriers in oxides by 0.44 eV on average (at worst 1.17 too low).", "barrier_eV": 1.36}, {"method": "RPA+ on r²SCAN's orbitals", "program": "dft", "how": "r²SCAN's value, plus the change from r²SCAN to exact exchange with random-phase correlation and a local short-range correction, evaluated once on r²SCAN's orbitals. That is for the whole cell of 96 sites at 500 eV, without the cores' correlation, at the one k-point (½, ½, 0).", "known_error": "It missed 5 measured barriers in oxides by 0.47 eV on average (at worst 1.16 too low). Another k-point moved its change by up to 0.24 eV in a test with a small gap, and by 0.03 or less in four others.", "barrier_eV": 1.43, "each_run_with_its_scf": ["42.4 minutes on 32 vCPUs, with 31 GiB", "48.1 minutes on 32 vCPUs, with 31 GiB"]}, {"method": "RPA+ on HSE06's orbitals", "program": "dft", "how": "HSE06's value, plus the change from HSE06 to exact exchange with random-phase correlation and a local short-range correction, evaluated once on HSE06's orbitals. That is for the whole cell of 96 sites at 500 eV, without the cores' correlation, at the one k-point (½, ½, 0).", "known_error": "It missed 5 measured barriers in oxides by 0.47 eV on average (at worst 1.16 too low). Other k-points moved its change by up to 0.05 eV in five hops in Si and Ge.", "barrier_eV": 1.44, "each_run_with_its_scf": ["76.2 minutes on 60 vCPUs, with 46 GiB", "31.2 minutes on 60 vCPUs, with 46 GiB"]}, {"method": "CCSD(T) embedded in RPA+", "program": "dft", "how": "The value in RPA+ on HSE06's orbitals, plus the change when coupled cluster with singles, doubles and perturbative triples replaces it for a region around the defect, in the same cell and at the same k-point. It keeps about 8 to 11 virtual natural orbitals for each occupied one, with an MP2 correction for more. The rest of the crystal stays in RPA+.", "known_error": "It missed 5 measured barriers in oxides by 0.46 eV on average (at worst 1.13 too low). A larger region or more virtual orbitals moved it by up to 0.03 eV in five simple closed-shell hops.", "why_null": "It wasn't run, since a region of whole shells, with all the nearest neighbours of the atoms that change, would have over about 48 occupied orbitals, the limit that was set for these machines' memory.", "barrier_eV": null}], "structures": {"about": "r²SCAN's places in the smaller cell, in Å, of the atoms near the change, at the minimum and then at the saddle, where like atoms are paired by nearness. The saddle needn't lie beside the minimum, so the arrows needn't show a single hop, and an atom's periodic image may be nearer to the guest than the place that is shown.", "unit_cell_ang": [[5.079, 0.0, 0.0], [0.0, 5.051, 0.0], [-0.016, 0.0, 5.266]], "supercell_ang": [[0.032, 0.0, -10.531], [0.016, -10.103, -5.266], [-10.141, 0.0, -5.266]], "atoms": ["In 0.00 0.00 0.00 → 1.94 -0.34 1.31", "O 1.83 1.40 0.38 → 2.51 1.69 0.16", "O 1.17 -1.50 1.31 → 0.94 -2.10 1.88", "O -1.46 1.18 -0.97 → -0.79 0.57 -0.93", "Hf -0.14 2.67 -0.11 → -0.11 2.28 -0.11", "O 1.76 0.53 3.11 → 1.79 0.66 3.07", "Zr 2.41 2.24 2.21 → 2.55 2.44 2.24", "Zr 2.48 -2.83 2.26 → 2.72 -3.13 2.38", "Hf 0.05 -0.51 -2.77 → -0.14 -0.48 -2.68", "O 3.73 -1.47 0.96 → 3.75 -1.45 1.02", "Zr -2.89 -0.41 -0.44 → -2.58 -0.48 -0.39", "O -1.39 -1.32 1.00 → -1.30 -1.43 1.03", "O -0.64 1.27 1.64 → -0.68 1.25 1.68", "Hf -0.04 -2.85 -0.08 → 0.04 -2.81 0.02", "Zr 2.58 -0.46 -0.50 → 2.73 -0.17 -1.06", "Hf -0.07 -0.48 2.82 → -0.33 -0.52 2.78", "O 1.17 -1.80 3.89 → 0.99 -1.45 4.18", "Zr -2.51 2.16 -2.89 → -2.63 2.21 -3.03", "O 1.72 -3.83 0.47 → 1.90 -3.78 0.43", "O -1.34 3.48 -1.69 → -1.36 3.20 -1.60", "O -3.51 0.52 -2.21 → -3.27 0.48 -2.16", "Hf 5.03 2.25 0.00 → 4.94 2.27 -0.01", "O 4.22 1.21 1.66 → 4.42 1.31 1.79", "O 1.15 3.72 1.16 → 1.16 3.62 1.15", "O -1.35 -1.66 -1.61 → -1.33 -1.85 -1.60", "O -3.51 1.20 0.60 → -3.36 1.20 0.50", "O 3.74 3.62 1.02 → 3.78 3.80 1.05", "O -0.81 -3.74 1.68 → -0.94 -3.93 1.61", "O 1.19 3.29 -1.49 → 1.14 3.23 -1.50", "O -0.67 1.24 -3.51 → -0.80 1.22 -3.59", "O 3.75 3.23 -1.63 → 3.76 3.29 -1.65", "O 4.39 0.57 -0.96 → 4.69 0.52 -1.02", "O 1.89 0.47 -2.29 → 1.59 0.73 -2.34", "O 1.29 -2.04 -1.54 → 1.26 -1.77 -1.39", "O 1.75 -4.49 3.09 → 1.63 -4.59 3.11", "Zr 2.51 4.62 -0.40 → 2.42 4.54 -0.39", "O -1.36 -1.84 3.69 → -1.43 -1.94 3.71", "O 3.70 -1.83 3.63 → 3.64 -1.73 3.62", "O -3.87 3.22 -1.40 → -3.88 3.23 -1.43", "O -1.41 3.74 1.05 → -1.33 3.59 0.99"]}, "run_times": ["r²SCAN single point, in the DFT code, 2 runs (97 atoms): 14 to 15 s each on 16 vCPUs (AMD EPYC).", "HSE06 single point, in the DFT code, 2 runs (97 atoms): 89 to 97 s each on 16 vCPUs (AMD EPYC).", "RPA+ single point on r²SCAN's orbitals, in the DFT code, 2 runs (97 atoms): 2,547 to 2,889 s each on 32 vCPUs (AMD EPYC).", "RPA+ single point on HSE06's orbitals, in the DFT code, 2 runs (97 atoms): 1,872 to 4,571 s each on 60 vCPUs (AMD EPYC, Intel Xeon)."]}